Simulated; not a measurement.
{"formula": "SrEuH2I2", "space_group": "P4mm", "property": "one free layer's structure and bands, and the energy to peel it off the crystal", "method": {"name": "r²SCAN+rVV10, with HSE06 for the gap that is marked so", "program": "our DFT code", "known_error": "Layers with moments or a Hubbard U are all but untested against measurement, and in our tests of r²SCAN+rVV10 on others its exfoliation energies lay within the wide scatter of measurements for three crystals and 35% under the one measurement for a fourth, the gaps of 11 monolayers were on average a fifth narrower than tunnelling spectra give on a substrate (which itself narrows them), and the ionisation energies of three dichalcogenides were within 0.15 eV of the usual values on a substrate, so that with the narrow gaps their affinities came out 0.4 to 0.6 eV too large, while wide-gap BN's ionisation energy was 1.5 eV too small. Those tests were all without HSE06."}, "notes": ["The layer is polar, so its ionisation energies and affinities are for its lower face and then its upper one, by the heights in its structure.", "The layer's other figures leave out spin–orbit coupling.", "The free layer keeps the order of spins that it has within the crystal, and no other was tried.", "The shortest contact between the crystal's layers is I–I.", "The layer was relaxed with about 14 Å of vacuum between its images, keeping its symmetry, and wasn't tested for distortions or unstable vibrations. Its cell is converged to about 0.3% by its stress, with any steps made between relaxations in fixed cells.", "The space group and the ground state are the bulk crystal's, as are the sizes of the errors in the later notes, though their warnings about the method hold for the layer too.", "The remaining notes are on the crystal's structure and ground state.", "r²SCAN can make the volume of a compound of divalent Eu 5% too small.", "r²SCAN puts europium's filled 4f states too high, so the real gap may be much wider than r²SCAN's.", "With spin–orbit coupling a gap in r²SCAN+rVV10 is usually too narrow, so it needn't be nearer the real one than the gap without.", "r²SCAN+rVV10 can choose the wrong magnetic order, or give one to a crystal that really has none."], "caution": "Some of these results are doubtful; see the notes after them.", "structure": {"free_layer": {"layer_group_in_its_standard_setting": "p4mm", "cell": {"a": 4.193, "b": 4.193, "gamma": 90.0}, "columns": ["element", "x", "y", "height_Å", "moment_within_its_sphere_μB"], "atoms": [["Sr", 0.0, 0.0, -1.281, 0.0], ["Eu", 0.5, 0.5, 1.336, 6.72], ["H", 0.0, 0.5, 0.053, -0.01], ["H", 0.5, 0.0, 0.053, -0.01], ["I", 0.5, 0.5, -2.878, 0.0], ["I", 0.0, 0.0, 2.878, -0.03]], "relaxed_in": "r²SCAN+rVV10"}, "bulk_crystal": {"cell": {"a": 4.253, "c": 8.378}, "sites": [["Sr", "1a", 0, 0, 0], ["Eu", "1b", 0.5, 0.5, 0.3061], ["H", "2c", 0.5, 0, 0.1563], ["I", "1a", 0, 0, 0.4805], ["I", "1b", 0.5, 0.5, 0.8199]], "relaxed_in": "r²SCAN+rVV10", "starting_structure": "a calculated one from the Open Quantum Materials Database"}}, "values": {"exfoliation_energy_meV_per_Å2": 16.4, "exfoliation_energy_meV_per_atom": 49, "layer_band_gap_eV": 1.2, "layer_gap_is_direct": null, "layer_least_direct_gap_within_one_spin_eV": 1.23, "layer_least_direct_gap_at": "Γ", "layer_band_gap_hse06_eV": 3.04, "layer_band_gap_with_spin_orbit_eV": 0.95, "layer_ionisation_energy_eV": [3.81, 3.86], "layer_electron_affinity_eV": [2.6, 2.65], "layer_step_in_vacuum_level_eV": 0.05, "layer_magnetic_order": "ferromagnetic", "layer_net_moment_μB_per_formula_unit": 7.0, "layer_thickness_between_outermost_nuclei_Å": 5.76, "layer_strain_when_freed_percent": -1.4, "layer_spacing_in_the_crystal_Å": 8.38, "shortest_contact_between_layers_Å": 4.14}, "ground_state": {"method": "r²SCAN+rVV10", "program": "our DFT code", "energy_above_hull_meV_per_atom": 3, "magnetic_order": "ferromagnetic", "kind_of_order_is_decided_in_this_method": false}, "notes_on_the_results": {"notes": ["The layer's gap comes out indirect, with its valence top at a point 0.6 of the way from Γ to X and its conduction bottom at Γ, but by under 0.1 eV, too little for the method to settle.", "In HSE06, by our DFT code, at the same positions and without spin–orbit coupling or a dipole correction, the layer's gap is 3.04 eV. With divalent europium this gap depends on the code: VASP's is usually about 0.3 eV narrower than our DFT code's. The crystal's gap in HSE06 is 2.75 eV.", "In our DFT code's r²SCAN+rVV10, with no dipole correction, the layer's gap is 0.95 eV with spin–orbit coupling and 1.21 eV without. The run with the coupling was started with the spins along the layer's normal.", "The remaining notes are on the crystal's structure and ground state.", "The magnetic order is undecided, since the lowest states are too close to rank with confidence.", "The gap depends on the order: in r²SCAN+rVV10 and on the same k-points, another state, with opposed spins and no net moment, has a gap that is 0.21 eV wider."]}, "run_times": {"this_property": ["Our DFT code, r²SCAN+rVV10 single point, 3 runs (6 atoms, spin-polarised): from 30 s (64 k-points, cell with vacuum) to 41 s (320 k-points) on 4 vCPUs (Intel Xeon), summing to 1.8 min.", "Our DFT code, r²SCAN+rVV10 single point (6 atoms, 320 k-points, spin-polarised): 16 s on 16 vCPUs (Intel Xeon).", "Our DFT code, r²SCAN+rVV10 relaxation in a fixed cell, 3 runs (6 atoms, 64 k-points, spin-polarised, cell with vacuum, 5 steps): 22 to 27 s each on 16 vCPUs (Intel Xeon), summing to 76 s.", "Our DFT code, r²SCAN+rVV10 single point with band energies, 2 runs (6 atoms, 36 k-points, bands at 44 k-points, spin-polarised, cell with vacuum): 14 s each on 16 vCPUs (Intel Xeon).", "Our DFT code, r²SCAN+rVV10 single point with band energies, 3 runs (6 atoms, spin-polarised, cell with vacuum): from 35 s (25 k-points, bands at 15 k-points) to 43 s (36 k-points, bands at 10 k-points) on 4 vCPUs (Intel Xeon), summing to 2.0 min.", "Our DFT code, HSE06 single point with band energies, 2 runs (6 atoms, bands at 5 k-points, spin-polarised): 29 s (75 k-points) and 55 s (36 k-points) on 16 vCPUs (Intel Xeon).", "Our DFT code, r²SCAN+rVV10+SOC single point with band energies, 2 runs (6 atoms, 25 k-points, cell with vacuum): 15 s (with a search for the band edges over many further k-points) and 20 s (bands at 15 k-points) on 16 vCPUs (Intel Xeon).", "Together these used 79 vCPU-minutes."]}}